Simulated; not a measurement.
{"material": "amorphous SiO₂/largely crystalline HfO₂ with an oxide layer of 75% Mo and 25% La", "family": "dipole layers between amorphous silica and largely crystalline hafnia", "design": {"dopant": "Mo", "codopant": "La", "share": 25}, "added_cations_1e14_per_cm2": {"La": 1.81, "Mo": 5.44}, "method": "Learned potentials made this structure. NEP89 quenched the two films, and PET-MAD relaxed them, and then, with every mass set to 25 u, melted the middle of the stack at 5000 K, held it at 3200 K for 4.5 ps, cooled it to 1400 K in 9 ps and then to 100 K, and relaxed it. r²SCAN at 500 eV (PAW, Γ point, dipole correction) then relaxed it for up to 12 steps, towards 0.12 eV/Å. Atoms tagged 0 stayed where the potentials put them, and those tagged 2 moved as one body. The undoped stacks' and crystalline oxides' values were calculated beforehand in the DFT code, with the same PAW files. A threshold shift is the vacuum step of a blank, which is the same stack with a layer of HfO₂, less this stack's.", "check_against_measurements": "This method missed its check: for six elements, differences between mean shifts were 0.32 V off, where 0.25 was allowed and predicting no change gives 0.44. That supports a large change's direction, and not its size. The other quantities are unchecked. No measured shift was compared for Mo.", "limits": "There is no silicon channel, gate metal or fixed charge, and the layer was put at the interface by hand. The potentials have no explicit long-range electrostatics. PET-MAD's energies favour large dipoles more than r²SCAN's do, so it probably exaggerates differences between layers. The slab's free faces can set its gap. The melt's height is fixed by an assumed volume for each oxide, which the added thickness mostly repeats.", "note": "This is one small glass. Its step scatters from glass to glass by 0.6 to 1.2 V, depending on the layer, so only the mean of many is a prediction. A state's shares are as the DFT code divides it among the atoms, and another division would give other shares.", "zero_of_the_shifts": "The blank only adds HfO₂ to HfO₂, which should shift nothing, yet its vacuum step lies 0.26 ± 0.05 V from that of the stack with no layer, for an unknown cause. So the zero of these shifts is unsure by about that much, and those from the blank were mostly more negative than the measured ones.", "threshold_shift_of_all_cells_V": {"mean": -0.326, "standard_error": 0.084, "cells": 125, "mean_from_the_stack_with_no_layer": -0.053}, "r2SCAN": {"vacuum_step_hafnia_less_silica_eV": -1.728, "slab_gap_eV": 2.051, "highest_filled_state_shares": {"O": 0.96, "Si": 0.0, "Hf": 0.03, "Mo": 0.01, "La": 0.0}, "lowest_empty_state_shares": {"O": 0.35, "Si": 0.0, "Hf": 0.04, "Mo": 0.6, "La": 0.01}, "threshold_shift_V": 0.777, "largest_force_left_eV_per_angstrom": 0.067, "dopants": {"La": {"effective_coordination_number": 5.88, "oxygen_bond_angstrom": 2.424, "share_of_its_oxygens_on_Si": 0.08, "share_of_its_oxygens_on_Hf": 0.67}, "Mo": {"effective_coordination_number": 4.15, "oxygen_bond_angstrom": 1.796, "share_of_its_oxygens_on_Si": 0.08, "share_of_its_oxygens_on_Hf": 0.52}}, "Si_O_Si_bridges": 46, "oxygens_on_one_Si": 4, "O_O_bonds": 0}, "structure_from_the_learned_potentials": {"cell_angstrom": [10.5, 10.5, 30.0], "elements": "O O O O Si O O Si O O O Si O O Si O O Si O O O O O O O O O O Si O Si O Si O O Si O Si O O O O Si O Si O O Si O O Si Si Si O O Si O O O O O Si Si O Si Si O Si Si Si O O O O O O O O O O Hf Hf Hf Hf Hf O Hf O O Hf Hf O O O O O O O O Hf O O O Hf Hf O Hf O O Hf Hf O Hf O O Hf O O O O O O Hf O O Hf Hf Hf O O Hf Hf Hf O Hf O O O O O O O O O O O O O Mo O Mo O La O La Mo O O O O O O O O O Mo O Mo O O O O Mo", "tags": "01000010101100001000110010110110011101110110101010101000111111100011011021212121222121112212122222112212122111122221211112211211211122221111122111111111111111111111111111111", "positions_angstrom": [[1.927, 1.31, 7.43], [8.832, 0.154, 12.186], [3.949, 4.829, 5.658], [0.362, 1.265, 5.309], [1.901, 1.433, 5.797], [4.692, 8.739, 5.174], [6.983, 9.462, 17.632], [2.369, 4.428, 5.788], [8.391, 3.302, 12.883], [0.579, 6.617, 7.232], [0.491, 9.272, 11.985], [5.226, 5.849, 12.414], [9.398, 4.539, 7.01], [5.057, 4.369, 7.859], [8.849, 8.543, 5.854], [2.846, 0.21, 5.282], [8.601, 4.837, 10.748], [0.757, 1.27, 8.546], [10.086, 7.746, 5.133], [2.122, 8.178, 5.653], [8.728, 2.126, 10.533], [9.331, 9.227, 14.292], [7.41, 8.107, 5.221], [7.438, 3.297, 8.235], [5.412, 3.136, 10.0], [5.612, 6.641, 6.468], [4.806, 8.038, 9.464], [2.412, 8.427, 10.481], [5.364, 5.053, 6.428], [6.54, 5.513, 9.416], [4.165, 3.262, 11.037], [6.166, 9.104, 7.292], [8.04, 3.655, 6.758], [2.718, 3.848, 10.552], [0.484, 5.117, 9.364], [8.931, 8.534, 9.053], [9.86, 1.13, 7.742], [9.083, 3.453, 11.465], [4.069, 1.664, 11.398], [0.752, 2.648, 9.291], [2.357, 2.89, 5.235], [8.391, 10.012, 9.599], [10.004, 9.995, 13.058], [6.804, 4.389, 5.947], [1.118, 3.872, 10.233], [1.598, 4.3, 7.244], [4.518, 9.582, 11.575], [5.981, 8.136, 5.985], [6.577, 0.738, 11.185], [1.528, 5.65, 5.034], [5.036, 0.442, 10.842], [9.491, 1.085, 6.154], [6.176, 4.031, 8.93], [8.904, 10.156, 5.703], [3.611, 9.394, 7.48], [0.962, 7.053, 5.715], [4.719, 4.338, 12.12], [10.473, 8.374, 9.506], [8.147, 7.421, 9.935], [1.077, 0.152, 9.692], [6.7, 6.269, 11.872], [8.141, 0.626, 10.806], [3.966, 8.223, 10.87], [8.875, 8.168, 7.428], [4.966, 9.235, 8.371], [0.256, 5.11, 7.748], [4.17, 6.934, 11.826], [7.566, 6.043, 10.523], [3.306, 9.262, 5.881], [0.999, 9.2, 10.432], [5.02, 0.125, 9.236], [8.444, 2.309, 5.934], [2.593, 6.486, 24.904], [2.603, 0.158, 21.352], [2.589, 1.237, 24.907], [4.161, 0.068, 19.369], [6.091, 8.926, 24.963], [1.039, 0.276, 19.346], [4.338, 1.276, 22.953], [5.99, 7.891, 21.097], [9.592, 5.115, 23.433], [4.341, 2.53, 24.537], [0.842, 7.778, 24.534], [0.14, 1.4, 17.762], [7.84, 7.779, 24.534], [4.343, 8.137, 19.257], [0.983, 6.56, 20.848], [9.528, 0.087, 21.28], [7.84, 1.279, 22.952], [0.841, 2.528, 24.535], [0.842, 1.675, 20.869], [2.592, 8.927, 24.966], [1.137, 5.491, 19.138], [0.843, 4.0, 23.146], [0.837, 1.278, 22.951], [2.591, 3.678, 24.964], [9.59, 6.483, 24.905], [7.838, 6.529, 22.95], [5.31, 6.174, 16.849], [2.582, 9.297, 19.677], [6.089, 6.485, 24.905], [9.591, 3.674, 24.958], [2.634, 7.858, 21.103], [2.593, 10.365, 23.438], [9.618, 9.6, 19.448], [6.091, 1.236, 24.907], [6.091, 5.115, 23.434], [6.101, 2.797, 21.212], [9.538, 5.836, 21.062], [7.664, 6.76, 20.839], [4.387, 1.431, 20.803], [7.841, 9.252, 23.147], [6.091, 10.365, 23.437], [9.592, 8.923, 24.958], [6.092, 3.677, 24.961], [7.988, 1.66, 20.753], [4.339, 6.526, 22.948], [9.05, 1.077, 19.044], [6.058, 5.326, 21.336], [2.677, 2.657, 20.765], [8.033, 8.469, 19.832], [4.341, 4.0, 23.147], [4.341, 7.777, 24.535], [0.85, 2.855, 19.06], [6.502, 0.949, 19.053], [7.841, 2.53, 24.535], [5.967, 9.369, 19.532], [2.641, 4.079, 19.237], [4.341, 9.25, 23.148], [2.631, 5.307, 21.245], [8.478, 9.158, 16.123], [4.314, 6.764, 20.802], [9.593, 10.365, 23.435], [0.845, 9.251, 23.148], [2.591, 5.115, 23.434], [7.84, 4.001, 23.146], [9.609, 2.735, 21.132], [0.468, 8.268, 19.963], [6.096, 0.108, 21.285], [9.656, 7.424, 16.962], [6.716, 2.662, 16.764], [9.591, 1.233, 24.907], [0.84, 6.526, 22.95], [3.172, 10.323, 14.216], [0.414, 4.011, 14.902], [2.651, 3.833, 17.175], [7.805, 0.564, 15.786], [1.604, 0.829, 16.431], [6.406, 6.186, 15.572], [4.46, 5.289, 19.38], [0.954, 7.691, 16.645], [0.414, 0.742, 13.735], [9.464, 4.627, 18.492], [2.692, 2.567, 14.578], [8.456, 2.863, 15.023], [2.038, 4.314, 15.459], [4.689, 2.949, 19.192], [7.108, 7.804, 15.422], [7.224, 5.66, 19.206], [2.926, 5.203, 14.334], [1.196, 8.519, 15.192], [7.575, 3.29, 19.312], [7.741, 5.067, 15.914], [2.01, 8.509, 17.834], [4.905, 0.644, 16.616], [6.466, 0.961, 17.165], [9.938, 9.911, 17.377], [6.017, 4.087, 19.829], [5.45, 5.886, 14.03], [0.217, 3.664, 11.564], [9.679, 2.923, 16.991], [1.508, 6.016, 16.404], [2.012, 0.924, 14.692]]}, "structure_after_r2SCAN": {"cell_angstrom": [10.5, 10.5, 30.0], "elements": "O O O O Si O O Si O O O Si O O Si O O Si O O O O O O O O O O Si O Si O Si O O Si O Si O O O O Si O Si O O Si O O Si Si Si O O Si O O O O O Si Si O Si Si O Si Si Si O O O O O O O O O O Hf Hf Hf Hf Hf O Hf O O Hf Hf O O O O O O O O Hf O O O Hf Hf O Hf O O Hf Hf O Hf O O Hf O O O O O O Hf O O Hf Hf Hf O O Hf Hf Hf O Hf O O O O O O O O O O O O O Mo O Mo O La O La Mo O O O O O O O O O Mo O Mo O O O O Mo", "tags": "01000010101100001000110010110110011101110110101010101000111111100011011021212121222121112212122222112212122111122221211112211211211122221111122111111111111111111111111111111", "positions_angstrom": [[1.927, 1.31, 7.43], [8.926, 0.13, 12.181], [3.949, 4.829, 5.658], [0.362, 1.265, 5.309], [1.901, 1.433, 5.797], [4.692, 8.739, 5.174], [7.111, 9.356, 17.633], [2.369, 4.428, 5.788], [8.454, 3.19, 12.91], [0.579, 6.617, 7.232], [0.575, 9.232, 11.95], [5.193, 5.841, 12.376], [9.398, 4.539, 7.01], [5.057, 4.369, 7.859], [8.849, 8.543, 5.854], [2.846, 0.21, 5.282], [8.591, 4.793, 10.803], [0.757, 1.27, 8.546], [10.086, 7.746, 5.133], [2.122, 8.178, 5.653], [8.732, 2.09, 10.526], [9.565, 9.312, 14.321], [7.41, 8.107, 5.221], [7.438, 3.297, 8.235], [5.402, 3.088, 9.98], [5.612, 6.641, 6.468], [4.844, 8.016, 9.433], [2.443, 8.423, 10.38], [5.364, 5.053, 6.428], [6.522, 5.47, 9.468], [4.176, 3.223, 11.037], [6.166, 9.104, 7.292], [8.04, 3.655, 6.758], [2.727, 3.805, 10.559], [0.493, 5.111, 9.367], [8.934, 8.499, 9.058], [9.86, 1.13, 7.742], [9.101, 3.397, 11.479], [4.104, 1.629, 11.431], [0.749, 2.648, 9.284], [2.357, 2.89, 5.235], [8.392, 9.966, 9.622], [10.154, 10.028, 13.018], [6.804, 4.389, 5.947], [1.125, 3.86, 10.233], [1.598, 4.3, 7.244], [4.53, 9.53, 11.566], [5.981, 8.136, 5.985], [6.609, 0.673, 11.239], [1.528, 5.65, 5.034], [5.067, 0.403, 10.867], [9.491, 1.085, 6.154], [6.166, 4.008, 8.93], [8.904, 10.156, 5.703], [3.611, 9.394, 7.48], [0.962, 7.053, 5.715], [4.739, 4.305, 12.119], [10.481, 8.347, 9.489], [8.171, 7.358, 9.929], [1.073, 0.146, 9.681], [6.696, 6.253, 11.899], [8.171, 0.586, 10.826], [3.976, 8.197, 10.814], [8.875, 8.168, 7.428], [4.966, 9.235, 8.371], [0.256, 5.11, 7.748], [4.135, 6.876, 11.726], [7.57, 6.003, 10.552], [3.306, 9.262, 5.881], [1.025, 9.179, 10.383], [5.037, 0.112, 9.256], [8.444, 2.309, 5.934], [2.683, 6.376, 24.926], [2.662, 0.018, 21.356], [2.678, 1.127, 24.929], [4.252, -0.074, 19.399], [6.18, 8.816, 24.984], [1.143, 0.102, 19.316], [4.428, 1.166, 22.974], [6.084, 7.768, 21.095], [9.681, 5.005, 23.454], [4.431, 2.42, 24.558], [0.932, 7.668, 24.556], [0.276, 1.256, 17.706], [7.929, 7.669, 24.556], [4.441, 7.994, 19.246], [1.085, 6.453, 20.883], [9.634, -0.026, 21.282], [7.93, 1.169, 22.974], [0.931, 2.418, 24.557], [0.924, 1.481, 20.863], [2.681, 8.817, 24.988], [1.248, 5.307, 19.245], [0.932, 3.89, 23.168], [0.927, 1.168, 22.972], [2.681, 3.568, 24.986], [9.679, 6.373, 24.926], [7.928, 6.419, 22.971], [5.466, 6.298, 16.828], [2.678, 9.139, 19.635], [6.179, 6.375, 24.926], [9.681, 3.564, 24.979], [2.726, 7.74, 21.09], [2.683, 10.255, 23.459], [9.71, 9.478, 19.402], [6.18, 1.126, 24.929], [6.18, 5.005, 23.455], [6.158, 2.688, 21.284], [9.64, 5.707, 21.132], [7.764, 6.643, 20.863], [4.449, 1.294, 20.831], [7.93, 9.142, 23.168], [6.181, 10.255, 23.458], [9.681, 8.813, 24.98], [6.181, 3.567, 24.983], [8.036, 1.475, 20.754], [4.428, 6.416, 22.969], [9.196, 0.984, 19.073], [6.135, 5.211, 21.372], [2.744, 2.52, 20.843], [8.134, 8.35, 19.859], [4.43, 3.89, 23.169], [4.43, 7.667, 24.556], [1.029, 2.642, 19.071], [6.622, 0.786, 19.083], [7.931, 2.42, 24.557], [6.071, 9.226, 19.518], [2.771, 3.925, 19.293], [4.431, 9.14, 23.17], [2.759, 5.2, 21.288], [8.545, 9.128, 16.056], [4.411, 6.638, 20.81], [9.682, 10.255, 23.456], [0.934, 9.141, 23.17], [2.681, 5.005, 23.456], [7.93, 3.891, 23.167], [9.681, 2.659, 21.041], [0.515, 8.123, 19.981], [6.206, -0.007, 21.301], [9.668, 7.448, 16.767], [6.726, 2.612, 16.832], [9.681, 1.123, 24.929], [0.93, 6.416, 22.972], [3.329, 10.29, 14.178], [0.536, 3.695, 14.886], [2.762, 3.724, 17.216], [7.871, 0.554, 15.799], [1.699, 0.757, 16.314], [6.393, 6.29, 15.423], [4.581, 5.153, 19.388], [0.987, 7.494, 16.592], [0.631, 0.771, 13.6], [9.63, 4.198, 18.944], [2.966, 2.548, 14.583], [8.526, 2.887, 15.08], [2.092, 4.179, 15.519], [4.739, 2.782, 19.265], [7.173, 7.876, 15.209], [7.345, 5.459, 19.307], [2.869, 5.242, 14.473], [1.422, 8.165, 15.11], [7.565, 3.057, 19.326], [7.647, 5.067, 15.569], [2.028, 8.289, 17.833], [5.008, 0.51, 16.644], [6.556, 0.898, 17.179], [10.016, 9.847, 17.358], [6.092, 3.943, 19.887], [5.278, 6.008, 13.992], [0.231, 3.63, 11.562], [9.775, 2.796, 17.062], [1.308, 5.738, 16.516], [2.194, 0.938, 14.604]]}, "run_times": ["melt and quench of 2 cells with the learned potential PET-MAD, 64 runs (173 atoms): 2,351 to 5,609 s each on 4 vCPUs (AMD EPYC, Intel Xeon).", "r²SCAN relaxation, 127 runs (173 atoms): 161 to 933 s each on 16 vCPUs (AMD EPYC, Intel Xeon).", "HSE06 single point, 4 runs (173 atoms): 524 to 1,061 s each on 16 vCPUs (AMD EPYC, Intel Xeon)."]}